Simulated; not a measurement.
{"material": "amorphous Hf₆₇Ta₂₆Y₇ oxide", "family": "amorphous high-κ oxides", "design": {"base": "Hf", "second": "Ta", "second_percent": 26, "third": "Y", "third_percent": 7, "fourth": null, "fourth_percent": 0, "nitrogen": 0}, "nominal_atomic_percent": {"Hf": 21.65, "O": 67.69, "Ta": 8.4, "Y": 2.26}, "method": "One cell of this glass, which learned potentials quenched from the melt and DFT then relaxed. One cell's values scatter about the glass's. Springs kept the hot anions from pairing. So fast a quench leaves more disorder than a real glass has, and the composition may really crystallise or unmix. VASP then calculated the cells in r²SCAN+rVV10 at one k-point, without spin. A cell counts as relaxed if no force is over 0.15 eV/Å. A learned potential proposes how the ions follow a strain or a field, and directions in which it slides are pinned. That can leave one cell's modulus a fifth too high. The moduli are Voigt's averages, an upper bound. Neighbours are counted within 1.32 times the cation's usual distance to its three nearest anions, and their means are over the cations. The mean bond length averages each kind of bond's median. The formation energy is from the elements' crystals and molecules, whose runs had their own cutoff and k-meshes, with no correction. The electrons' responses are plain r²SCAN's. The spectrum is of independent electrons on a finer mesh, with the empty bands raised by HSE06's shift. Tauc's line is fitted where α is 30,000 to 200,000 per cm, and no gap is given where it ends well below the cells' lowest transitions. The index is at 633 nm, from ε∞ in a finite field, with that spectrum's dispersion.", "check_against_measurements": {"summary": "Against measurements on dense films and bulk glasses of oxides and oxynitrides, this method's mean error, and its root-mean-square error in a change, were: density 1% low and 5% (45 cases); Young's modulus 18% low and 21% (29 cases); index 1% high and 3% (34 cases); dielectric constant κ 3% low and 37% (76 cases); Tauc gap 13% low and 23% (31 cases, and 1 with no value). Over amorphous materials of all sorts, they were 1% high and 2% for 50 bond lengths, and 1% high and 13% for 53 coordination numbers. No formation energy or thermal conductivity was compared.", "properties": {"density": {"bar": "met", "least_change_taken_as_resolved": "12%"}, "Young's modulus": {"bar": "missed, with an error in a change of 21% (23% among films), against a bar of 11% and 64% for predicting no change", "least_change_taken_as_resolved": "26%"}, "refractive index": {"bar": "missed, with an error in a change of 4.1% among films, against a bar of 3.5% and 19% for predicting no change", "least_change_taken_as_resolved": "7%"}, "dielectric constant κ": {"bar": "missed, with an error in a change of 37% (45% among films), against a bar of 15% and 90% for predicting no change", "least_change_taken_as_resolved": "57%"}, "Tauc gap": {"bar": "missed, with an error in a change of 23%, against a bar of 9% and 39% for predicting no change", "least_change_taken_as_resolved": "26%"}, "mean bond length": {"bar": "missed, with an error in a change of 2.7% among films, against a bar of 2% and 22% for predicting no change", "least_change_taken_as_resolved": "4%"}, "mean coordination number": {"bar": "missed, with an error in a change of 13% (15% among films), against a bar of 10% and 69% for predicting no change", "least_change_taken_as_resolved": "17%"}}}, "atoms_in_the_cell": {"Hf": 21, "O": 65, "Ta": 8, "Y": 2}, "density_g_per_cm3": 8.677, "youngs_modulus_gpa": 133.363, "mean_coordination": 6.29, "mean_bond_length_angstrom": 2.091, "formation_energy_ev_per_atom": -3.527, "bulk_modulus_gpa": 121.294, "shear_modulus_gpa": 50.641, "failures": [], "structure_from_the_learned_potential": {"cubic_cell_side_angstrom": 10.757, "positions_angstrom": {"Hf": [[1.367, 1.131, 2.835], [2.61, 6.108, 0.236], [9.801, 9.738, 0.291], [7.664, 1.732, 1.154], [4.35, 7.491, 3.369], [4.029, 8.783, 9.121], [6.577, 1.107, 8.022], [4.339, 2.995, 10.465], [1.53, 0.859, 10.204], [1.388, 8.688, 2.532], [1.377, 3.9, 8.459], [5.664, 8.988, 6.355], [8.95, 4.324, 6.729], [0.152, 4.0, 1.259], [9.353, 7.054, 2.832], [3.308, 4.374, 3.041], [8.973, 7.584, 6.58], [1.077, 8.682, 8.243], [10.299, 0.98, 6.817], [4.185, 1.475, 4.601], [9.02, 2.393, 4.1]], "O": [[5.363, 8.908, 2.47], [5.329, 5.005, 6.925], [2.677, 10.219, 9.391], [0.779, 10.044, 3.931], [2.14, 7.609, 9.554], [3.015, 10.306, 2.524], [0.867, 10.464, 1.293], [5.016, 9.354, 0.044], [1.127, 2.188, 1.006], [8.96, 3.414, 0.136], [2.62, 5.572, 4.504], [4.962, 5.584, 3.046], [3.811, 1.157, 0.465], [4.176, 10.246, 5.382], [2.862, 7.427, 1.765], [3.787, 4.575, 8.862], [10.2, 2.775, 5.952], [10.092, 7.749, 8.163], [4.369, 6.821, 10.109], [4.453, 3.538, 4.914], [9.562, 5.47, 1.601], [7.823, 3.619, 5.205], [5.389, 7.411, 5.081], [5.143, 2.472, 8.635], [3.768, 4.528, 0.886], [5.399, 7.605, 7.941], [7.787, 5.995, 6.727], [3.07, 8.848, 7.165], [6.707, 6.949, 0.939], [9.106, 8.36, 4.63], [0.929, 8.089, 6.125], [7.585, 8.906, 6.823], [2.485, 2.524, 9.558], [1.002, 10.415, 6.908], [6.041, 2.99, 0.835], [1.521, 5.469, 7.114], [1.633, 5.008, 2.063], [1.124, 4.841, 10.288], [6.633, 10.052, 4.721], [7.968, 3.173, 2.592], [10.056, 4.055, 8.443], [5.452, 10.219, 8.08], [10.099, 5.766, 5.619], [8.614, 0.733, 2.826], [10.538, 8.142, 1.38], [6.622, 0.031, 1.225], [0.21, 1.838, 8.724], [2.708, 8.288, 4.27], [5.294, 1.104, 3.036], [7.833, 3.04, 7.894], [9.392, 0.959, 0.135], [7.729, 6.068, 3.386], [2.599, 2.99, 6.956], [0.153, 10.004, 9.49], [7.28, 1.561, 9.827], [8.069, 9.038, 10.314], [2.973, 2.399, 3.049], [8.222, 8.893, 2.284], [8.708, 0.714, 7.932], [9.154, 0.506, 5.2], [6.619, 5.115, 9.724], [5.399, 1.766, 6.334], [10.753, 2.708, 3.154], [0.467, 7.082, 3.619], [2.226, 0.926, 4.913]], "Ta": [[4.389, 3.338, 7.022], [6.747, 8.74, 0.838], [8.267, 9.966, 4.015], [9.058, 2.391, 9.283], [1.161, 6.332, 5.452], [4.655, 10.728, 1.674], [2.282, 9.759, 5.506], [5.315, 5.85, 8.741]], "Y": [[7.317, 4.894, 1.258], [6.344, 5.294, 4.867]]}}, "structure_relaxed_by_dft": {"cubic_cell_side_angstrom": 10.707, "positions_angstrom": {"Hf": [[1.352, 1.125, 2.806], [2.579, 6.094, 0.241], [9.768, 9.712, 0.232], [7.586, 1.672, 1.205], [4.249, 7.362, 3.395], [4.061, 8.726, 9.037], [6.582, 1.116, 7.973], [4.33, 2.972, 10.387], [1.605, 0.863, 10.147], [1.348, 8.644, 2.526], [1.394, 3.942, 8.398], [5.644, 8.983, 6.251], [8.943, 4.347, 6.682], [0.145, 3.968, 1.284], [9.277, 7.03, 2.828], [3.341, 4.311, 2.985], [9.084, 7.557, 6.512], [1.102, 8.657, 8.234], [10.312, 1.039, 6.84], [4.19, 1.405, 4.548], [8.965, 2.341, 4.116]], "O": [[5.221, 8.83, 2.483], [5.337, 4.954, 6.856], [2.696, 10.151, 9.269], [0.75, 9.989, 3.939], [2.068, 7.598, 9.613], [2.98, 10.265, 2.621], [0.909, 10.386, 1.262], [4.959, 9.278, 0.057], [1.119, 2.168, 0.988], [8.938, 3.404, 0.172], [2.766, 5.646, 4.41], [4.992, 5.525, 2.99], [3.713, 1.114, 0.432], [4.08, 10.169, 5.395], [2.825, 7.408, 1.773], [3.803, 4.528, 8.755], [10.184, 2.797, 5.92], [10.0, 7.813, 8.212], [4.313, 6.766, 9.961], [4.412, 3.479, 4.866], [9.529, 5.447, 1.598], [7.794, 3.597, 5.203], [5.359, 7.375, 5.056], [5.102, 2.414, 8.568], [3.771, 4.512, 0.85], [5.511, 7.593, 7.875], [7.807, 6.032, 6.691], [3.026, 8.678, 7.127], [6.586, 6.86, 0.944], [9.188, 8.267, 4.554], [0.771, 8.129, 6.121], [7.678, 9.004, 6.383], [2.478, 2.552, 9.492], [1.065, 10.425, 6.944], [5.99, 2.947, 0.853], [1.625, 5.538, 7.04], [1.653, 4.957, 2.071], [1.125, 4.818, 10.251], [6.411, 10.167, 4.646], [7.93, 3.122, 2.604], [10.017, 4.102, 8.4], [5.478, 10.144, 8.003], [10.151, 5.786, 5.641], [8.472, 0.648, 2.941], [10.401, 8.158, 1.423], [6.542, 10.698, 1.201], [0.213, 1.892, 8.714], [2.584, 8.157, 4.347], [5.252, 1.144, 2.928], [7.803, 3.055, 7.852], [9.308, 0.942, 0.209], [7.701, 5.984, 3.375], [2.542, 2.968, 6.905], [0.191, 10.051, 9.419], [7.236, 1.587, 9.796], [8.028, 8.946, 10.338], [2.954, 2.358, 3.015], [8.007, 8.797, 2.442], [8.694, 0.736, 7.928], [9.144, 0.501, 5.267], [6.605, 5.044, 9.668], [5.388, 1.727, 6.281], [10.677, 2.679, 3.135], [0.481, 6.975, 3.566], [2.184, 0.956, 4.892]], "Ta": [[4.345, 3.306, 6.961], [6.701, 8.656, 0.922], [8.152, 9.869, 4.216], [9.008, 2.43, 9.257], [1.281, 6.422, 5.369], [4.59, 10.625, 1.649], [2.186, 9.752, 5.482], [5.353, 5.823, 8.643]], "Y": [[7.281, 4.841, 1.265], [6.327, 5.251, 4.829]]}}, "run_times": ["melt and quench on the learned potential PET-MAD-S 1.6 (with VASP's single points, to correct its pressure), 6 runs (96 to 102 atoms): 4,795 to 7,497 s each on 4 vCPUs (AMD EPYC).", "r²SCAN+rVV10 relaxation in VASP, 6 runs (96 to 102 atoms): 425 to 815 s each on 16 vCPUs (AMD EPYC, Intel Xeon).", "r²SCAN response to a field in VASP, 4 runs (96 to 102 atoms): 1,389 to 3,570 s each on 16 vCPUs (AMD EPYC).", "r²SCAN+rVV10 force constants in VASP, 4 runs (96 to 102 atoms): 541 to 1,416 s each on 16 vCPUs (AMD EPYC, Intel Xeon).", "r²SCAN+rVV10 elastic constants in VASP, 6 runs (96 to 102 atoms): 849 to 1,415 s each on 16 vCPUs (AMD EPYC).", "HSE06 levels in VASP, 4 runs (96 to 102 atoms): 240 to 498 s each on 16 vCPUs (AMD EPYC).", "r²SCAN optical spectrum in VASP, 4 runs (96 to 102 atoms): 591 to 888 s each on 16 vCPUs (AMD EPYC)."]}